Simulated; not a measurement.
{"formula": "PtSnTe4", "space_group": "P2/m", "property": "electric field gradients and quadrupole couplings", "method": {"name": "r²SCAN+rVV10", "program": "dft", "known_error": "These runs use's own PAW data, which differ from the ground state's."}, "notes": ["The gradients are for atoms at rest. Vzz is the tensor's principal value of largest size. A site's number counts its element's sites in the structure's order.", "Spin–orbit coupling is left out, which can move the gradients at and beside Pt, Sn and Te. In our tests it moved some heavy elements' by next to nothing, and Bi's in Bi₂Se₃ by over half.", "We haven't compared a gradient at Pt with measurement, so the known error doesn't cover it."], "caution": "Some of these results are doubtful; see the notes after them.", "values": {"sites": {"Pt": {"Vzz_1e21_V_per_m2": 4.76, "asymmetry": 0.52, "Vzz_axis": "at 80° to its shortest bond (to Te)"}, "Sn": {"Vzz_1e21_V_per_m2": -5.84, "asymmetry": 0.65}, "Te1": {"Vzz_1e21_V_per_m2": 20.8, "asymmetry": 0.15}, "Te2": {"Vzz_1e21_V_per_m2": -13.7, "asymmetry": 0.55}}}, "structure": {"cell": {"a": 7.093, "b": 4.107, "c": 5.828, "beta": 91.1}, "sites": [["Pt", "1a", 0, 0, 0], ["Sn", "1e", 0.5, 0.5, 0], ["Te", "2m", 0.3141, 0, 0.2809], ["Te", "2n", 0.1399, 0.5, 0.7507]], "relaxed_in": "r²SCAN+rVV10", "starting_structure": "a calculated one from the Open Quantum Materials Database"}, "ground_state": {"method": "r²SCAN+rVV10", "program": "dft", "energy_above_hull_meV_per_atom": 21, "magnetic_order": "none"}, "notes_on_the_results": {"notes": ["By Löwdin's projections in the DFT code, Pt's d orbitals hold 8.90 electrons, and dxy + dx²−y² − (dxz + dyz)/2 − dz² is +0.01, with z along the axis of Vzz. These counts move charge from anions to cations, so they compare only between sites with like neighbours, and to about 0.03 electron. A positive imbalance makes Vzz more positive, but uneven p orbitals, which aren't counted, often outweigh it.", "The gradient at Pt is what is left of large parts that cancel.", "At Sn, Te1 and Te2, a coarser mesh of k-points may change the gradient by up to a quarter, or by 0.04 × 10²¹ V/m² where it is small.", "The remaining notes are on the crystal's structure and ground state.", "The crystal's relaxation moved far from the starting structure."]}, "run_times": {"this_property": ["r²SCAN+rVV10 single point with electric field gradients (6 atoms, 2,240 k-points): 35 s on 16 vCPUs (Intel Xeon).", "r²SCAN+rVV10 single point with electric field gradients on a coarser k-mesh as a check (6 atoms, 1,056 k-points): 7.1 min on 4 vCPUs (Intel Xeon).", "r²SCAN+rVV10 single point (6 atoms, 504 k-points): 17 s on 16 vCPUs (Intel Xeon).", "Together these used 42 vCPU-minutes."]}}